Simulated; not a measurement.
{"formula": "BiInTeS2", "space_group": "P2_1/m", "property": "point defect", "of": {"defect": "Te vacancy"}, "method": {"name": "r²SCAN+rVV10 supercell at one k-point, searched from several starting structures in PBEsol, corrected for its size, and set against HSE06's band edges", "program": "VASP 6.6.1, with our DFT code for the band edges and the permittivity, and pydefect 0.10.1 for the correction", "known_error": "Seven anion vacancies' levels were 0.6 eV from measured ones on average; formation energies were 0.5 eV off for Schottky and Frenkel pairs, nearly all in halides, and a like calculation of neutral oxygen vacancies was 0.8 eV off."}, "notes": ["Charges from +2 to 0 were calculated, in a supercell of 50 atoms whose images lie 11.0 Å apart. There, at one mean-value k-point, away from Γ, VASP relaxed eight defect structures with PBEsol, and then, with r²SCAN+rVV10, the best at each charge that the defect held. A relaxation stops, often at its first step in the second functional, once it is predicted to gain under 4 meV more in the first or 8 meV in the second, and that gain is counted. One that runs out of steps may have up to 50 meV left. The size correction (after Kumagai and Oba) uses a static permittivity of 20 to 109 by axis.", "Only the nearest neighbours are listed, so longer bonds may be left out.", "The remaining notes are on the crystal's structure and ground state.", "With spin–orbit coupling a gap in r²SCAN+rVV10 is usually too narrow, so it needn't be nearer the real one than the gap without."], "caution": "Some of these results are doubtful; see the notes after them.", "structure": {"cell": {"a": 6.748, "b": 5.321, "c": 7.947, "beta": 96.66}, "sites": [["Bi", "2e", 0.2416, 0.25, 0.4084], ["In", "2e", 0.1172, 0.25, 0.8619], ["Te", "2e", 0.4946, 0.25, 0.7628], ["S", "2e", 0.9015, 0.25, 0.5711], ["S", "2e", 0.9453, 0.25, 0.1215]], "relaxed_in": "r²SCAN+rVV10", "starting_structure": "a calculated one from the Alexandria database"}, "values": {"host_band_gap_eV": 1.61, "stable_charges": [2, 0], "further_charges_may_be_stable": true, "transition_levels": [{"charges": "+2/0", "above_valence_band_eV": 0.85, "below_conduction_band_eV": 0.76}], "formation_energy_with_fermi_level_at_valence_band_top_eV": {"+2": -0.76, "+1": 0.37, "0": 0.94}, "formation_energy_with_fermi_level_in_mid_gap_eV": 0.85, "growth_for_these_energies": {"favours_the_defect": "most", "chemical_potentials_from_elements_at_0_K_eV": {"Te": -0.43}, "in_equilibrium_with": ["the phases into which the crystal would decompose, in its place", "solid In₂S₃ from the Materials Project", "solid Bi₂Te₂S from the Materials Project", "solid Bi₄Te₃ from the Materials Project", "solid BiInS₃ (structure by analogy)"]}, "opposite_growth": {"chemical_potentials_from_elements_at_0_K_eV": {"Te": 0.0}, "in_equilibrium_with": ["the phases into which the crystal would decompose, in its place", "elemental Te"], "adds_to_formation_energy_eV": 0.43}, "capture_of_a_carrier": {"charge_before": 1, "captures": "electron", "zero_phonon_line_eV": 1.04, "relaxation_energy_eV": 0.66, "mean_phonon_energy_meV": 14, "huang_rhys_factor": 45.7, "classical_barrier_to_nonradiative_capture_eV": 0.05, "emission_peak_if_radiative_eV": null, "emission_width_at_300_K_eV": null}}, "ground_state": {"method": "r²SCAN+rVV10", "program": "our DFT code", "energy_above_hull_meV_per_atom": 110, "magnetic_order": "none"}, "notes_on_the_results": {"notes": ["Aligned by the mean electrostatic potential, HSE06's valence-band top lies 0.21 eV below r²SCAN+rVV10's, and its conduction-band bottom 0.12 eV above r²SCAN+rVV10's, whose gap is 1.27 eV with the supercell's settings. These values leave out spin–orbit coupling, which narrows the ground state's gap by 0.12 eV. Unless it is said below, a deep level stays put while those edges move, so its depth changes by that edge's shift.", "The level (+2/0) takes more than one electron at once (negative U), and there the charge +1 lies 0.28 eV higher.", "At a charge of +2, one In atom nearby moves 1.0 Å away from the site, and then has 4 S at 2.46 to 2.55 Å and 1 Te at 3.17 Å. At a charge of 0, its nearest In (at first 2.75 Å away) moves about 0.65 Å inwards, its nearest Bi (at first 3.12 Å away) moves about 0.05 Å outwards, and its nearest S (at first 3.29 Å away) moves about 0.2 Å inwards.", "These energies put the crystal 110 meV per atom above its competing phases of other formulas, so it is taken as level with them, which narrows the chemical potentials' range or fixes them.", "At a charge of +1 the defect can capture an electron from the conduction-band bottom, which frees 1.04 eV. The atoms then move, by 7.7 amu^½ Å in mass-weighted distance, and give 0.66 eV to phonons, so the emission peaks at 0.38 eV. Of that relaxation, 0.08 eV is the correction for the cell's size, mostly for the ions' polarisation beyond it. The motion and its forces are only those within the cell. By the forces that set off that motion, the phonons' mean energy is 14 meV, and so the Huang–Rhys factor is 46. That makes the band 0.23 eV wide at half its height in the cold, and 0.44 eV at 300 K. The two states' parabolas cross 0.05 eV up, which is the classical barrier to capture without light. Any error in HSE06's gap passes into these energies. This capture is at the level (+1/0), 0.57 eV above the valence-band top and 1.04 eV below the conduction-band bottom. That isn't among the levels above, since the state at a charge of +1 misses being stable by 0.28 eV where it comes nearest. In that state, with one unpaired electron and 47% of the atoms' spin on one In, its nearest In (at first 2.75 Å away) moves about 0.05 Å inwards, its nearest Bi (at first 3.12 Å away) moves about 0.1 Å outwards, and its nearest S (at first 3.29 Å away) moves about 0.25 Å inwards. Stiff modes rule the phonons' mean energy, so the Huang–Rhys factor is a lower bound. By these energies so much of what the capture frees goes to phonons that it would hardly give light, so its peak and width are only for information. In our tests in GaN, this method's emission peaks were 0.15 to 0.9 eV too low.", "No run was made at a negative charge, since the search stops where PBEsol shows no level of the defect's own for more electrons, so such a state isn't ruled out.", "With the Fermi level at the valence-band top, S on Te's site and a distant vacancy of S together cost 1.2 eV less, so there this vacancy may turn into such a pair.", "With the Fermi level less than 0.38 eV above the valence-band top its energy is below zero, so it would form until it had pushed the Fermi level back. No growth is in equilibrium with so unstable a crystal. Its own atoms' chemical potentials are on average 0.11 eV higher than those that are used, and one element's may be many times that, which would shift the formation energies, but not the levels.", "The remaining notes are on the crystal's structure and ground state.", "Spin–orbit coupling narrows the gap in r²SCAN+rVV10 little, if at all. In our tests on such compounds of Pb, Bi or Po, that gap was typically 20 to 30% narrower than HSE06's, which may itself be too wide."]}, "run_times": {"this_property": ["Our DFT code, r²SCAN single point, 2 runs (10 atoms): 6 s (36 k-points) and 17 s (150 k-points) on 4 vCPUs (AMD EPYC).", "Our DFT code, r²SCAN single point with band energies (10 atoms, 36 k-points, bands at 97 k-points): 9 s on 16 vCPUs (AMD EPYC).", "Our DFT code, r²SCAN single point with band energies, 4 runs (10 atoms): from 9 s (36 k-points, bands at 10 k-points) to 22 s (36 k-points, bands at 67 k-points) on 4 vCPUs, summing to 55 s.", "Our DFT code, HSE06 single point with band energies (10 atoms, 75 k-points, bands at 9 k-points): 6.4 min on 16 vCPUs (AMD EPYC).", "Our DFT code, r²SCAN DFPT Γ-point phonons, permittivity and Born charges with their ground state (10 atoms, 60 k-points, 280-point k-mesh for the density and further k-points of its own for the field's response): 98 s on 16 vCPUs (AMD EPYC).", "Our DFT code, r²SCAN DFPT Γ-point phonons with their ground state (10 atoms, 210 k-points): 56 s on 16 vCPUs (AMD EPYC).", "pydefect, finite-size charge corrections, 7 runs: 2 to 3 s each on 4 vCPUs (AMD EPYC), summing to 15 s.", "Its runs, timed or not, include those on the perfect crystal, and any on an element, but not those behind its hull of competing phases."]}}